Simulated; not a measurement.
{"formula": "Tl4InSbCl12", "space_group": "P4/mmm", "property": "band gap", "method": {"name": "HSE06, without phonons or spin–orbit coupling, but for the values that name the coupling", "program": "dft", "known_error": "In our tests on 150 semiconductors to which it gave 1 to 4 eV, HSE06 missed the measured gap by 0.3 eV on average, and was up to about 1 eV too narrow in ionic ones."}, "notes": ["Whether the gap is direct is left open, since the calculated cell is nearly 2 copies of a smaller one, whose bands it folds together.", "The change that spin–orbit coupling makes to the gap is from HSE06 made self-consistent with it.", "In our tests on five halides of Tl or Pb, HSE06's gap with the coupling was 0.4 to 1.0 eV narrower than the measured one."], "values": {"band_gap_eV": 2.34, "gap_type": null, "least_direct_gap_eV": null, "band_gap_with_spin_orbit_eV": 2.33}, "structure": {"cell": {"a": 6.998, "c": 9.907}, "sites": [["Tl", "4i", 0, 0.5, 0.2191], ["In", "1a", 0, 0, 0], ["Sb", "1d", 0.5, 0.5, 0.5], ["Cl", "2g", 0, 0, 0.2524], ["Cl", "2h", 0.5, 0.5, 0.2581], ["Cl", "4j", 0.254, 0.254, 0], ["Cl", "4k", 0.259, 0.259, 0.5]], "relaxed_in": "r²SCAN+rVV10", "starting_structure": "a guess, made by putting other elements into another crystal's structure, and relaxing or resizing it with learned potentials"}, "ground_state": {"method": "r²SCAN+rVV10", "program": "dft", "energy_above_hull_meV_per_atom": 0, "band_gap_eV": 1.7, "band_gap_with_spin_orbit_eV": 1.69, "magnetic_order": "none"}, "run_times": {"this_property": ["HSE06 single point, 2 runs (18 atoms): 13 s (8 k-points) and 38 s (32 k-points) on 16 vCPUs (Intel Xeon).", "HSE06+SOC single point (18 atoms, 8 k-points): 98 s on 16 vCPUs (Intel Xeon).", "Together these used 40 vCPU-minutes."]}}